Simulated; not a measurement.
{"formula": "La2Pd3GaSn4", "space_group": "P-4m2", "property": "Mössbauer parameters", "of": {"nucleus": "119Sn"}, "method": {"name": "r²SCAN", "program": "dft", "known_error": "In our tests its isomer shifts missed 27 measured ones by 0.12 mm/s on average, and its splittings were typically a quarter off, and too large for tin(II)."}, "notes": ["The parameters are for atoms at rest. Velocities are for the γ ray of 23.87 keV. The splitting has the sign of eQVzz, for the excited level's tabulated quadrupole moment Q of −132 mb (Stone, IAEA, INDC(NDS)-0833, 2021). A site's number counts its element's sites in the structure's order.", "The isomer shift is against CaSnO₃ or SnO₂, from the density at the nucleus by a straight line that is fitted to the measured shifts of 27 sites. How well it ranks similar crystals hasn't been tested.", "Spin–orbit coupling is left out, which can move the gradients at and beside Sn. In our tests it moved some heavy elements' by next to nothing, and Bi's in Bi₂Se₃ by over half."], "structure": {"cell": {"a": 4.542, "c": 11.123}, "sites": [["La", "2g", 0, 0.5, 0.2481], ["Pd", "1a", 0, 0, 0], ["Pd", "2g", 0, 0.5, 0.6299], ["Ga", "1b", 0.5, 0.5, 0], ["Sn", "1c", 0.5, 0.5, 0.5], ["Sn", "1d", 0, 0, 0.5], ["Sn", "2g", 0, 0.5, 0.8639]], "relaxed_in": "r²SCAN", "starting_structure": "a calculated one from the Alexandria database"}, "values": {"sites": {"Sn1": {"isomer_shift_mm_per_s": 1.76, "quadrupole_splitting_mm_per_s": 1.24, "Vzz_1e21_V_per_m2": -14.9, "asymmetry": 0, "Vzz_axis": "along c"}, "Sn2": {"isomer_shift_mm_per_s": 1.78, "quadrupole_splitting_mm_per_s": 1.21, "Vzz_1e21_V_per_m2": -14.6, "asymmetry": 0, "Vzz_axis": "along c"}, "Sn3": {"isomer_shift_mm_per_s": 1.78, "quadrupole_splitting_mm_per_s": -0.77, "Vzz_1e21_V_per_m2": 8.9, "asymmetry": 0.54, "Vzz_axis": "at right angles to c"}}, "mean_isomer_shift_mm_per_s": 1.77}, "ground_state": {"method": "r²SCAN", "program": "dft", "energy_above_hull_meV_per_atom": 26, "magnetic_order": "none"}, "notes_on_the_results": {"notes": ["By Löwdin's projections, Sn1's valence shell holds 1.37 s and 2.80 p electrons, of which the p orbital along the axis of Vzz holds 1.09 electrons, and the two across it 0.86 each on average; Sn2's valence shell holds 1.38 s and 2.79 p electrons, of which the p orbital along the axis of Vzz holds 1.07 electrons, and the two across it 0.86 each on average; Sn3's valence shell holds 1.29 s and 2.84 p electrons, of which the p orbital along the axis of Vzz holds 0.85 electrons, and the two across it 0.99 each on average. These counts move charge from anions to cations, so they compare only between sites with like neighbours, and to about 0.03 electron. In our tests such counts followed large changes of a gradient, but not always those of about 10%. In a few test crystals an s electron was worth about +3.6 mm/s of shift, and a p electron −0.4."]}, "run_times": {"this_property": ["r²SCAN single point with electric field gradients (10 atoms, 1,620 k-points): 27 s on 16 vCPUs (AMD EPYC).", "r²SCAN single point with electric field gradients (10 atoms, 784 k-points): 64 s on 4 vCPUs (AMD EPYC).", "r²SCAN single point (10 atoms, 384 k-points): 51 s on 4 vCPUs (AMD EPYC).", "Together these used 15 vCPU-minutes."]}}